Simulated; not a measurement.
{"formula": "SrCaY2Se4", "space_group": "P2/m", "property": "orbital make-up of the electronic states", "method": {"name": "r²SCAN+rVV10, with Löwdin's projections of the states", "program": "our DFT code", "known_error": "In our tests on 61 crystals, our DFT code and VASP agreed within 0.05 eV on a centre and 1 point on a share nine times in ten, but another choice of orbitals often changes a share by 10 to 60% of itself, and typically moves a centre by 0.1 eV, or by 0.3 for an early metal's d and 0.7 for a metal's p."}, "notes": ["Our DFT code projects the states on free atoms' orbitals, made orthogonal by Löwdin's method, and our own script averages over energy, so counts and shares are approximate.", "A shell's centre is the mean energy of the middle 80% of its filled states, over all its element's atoms, and its marks are the means around their 10% and 90% points. Its count includes its share of the bonds, so a formally empty shell has one too.", "Energies are from the Fermi level, and states are counted down to −17 eV. A shell may have gaps between its marks, so its centre is a mean and needn't be a level. Weight in a distant band can pull a mark far out, and the centre too.", "Densities of states are of both spins, and are converged to about 5%, except beside narrow peaks and in dips. Those at the Fermi level are averaged over about 0.1 eV, so beside a steep edge they take in its tail.", "The rest of the states lies in shells that aren't named, such as most elements' outer s, or in no orbital, as between the atoms. Most metals' empty p shells aren't projected on, so their neighbours' counts and shares take in part of that weight.", "The empty d shells of Sr and Ca are projected on for the shares, and not for the counts.", "The d shells of Sr, Ca and Y are wide enough to take in part of the neighbours' states, so their weight in the filled states and at the Fermi level can be too high.", "These states are calculated without spin–orbit coupling, which would split Se 4p."], "structure": {"cell": {"a": 7.159, "b": 4.131, "c": 7.292, "beta": 109.16}, "sites": [["Sr", "1a", 0, 0, 0], ["Ca", "1e", 0.5, 0.5, 0], ["Y", "1f", 0, 0.5, 0.5], ["Y", "1g", 0.5, 0, 0.5], ["Se", "2m", 0.2528, 0, 0.7413], ["Se", "2n", 0.2601, 0.5, 0.2633]], "relaxed_in": "r²SCAN+rVV10", "starting_structure": "a calculated one from the Alexandria database"}, "values": {"filled_shells": {"Y 4d": {"electrons_per_atom": 2.1, "centre_eV": null, "lower_mark_eV": null, "upper_mark_eV": -0.2}, "Se 4p": {"electrons_per_atom": 5.0, "centre_eV": -4.79, "lower_mark_eV": -5.9, "upper_mark_eV": -3.9}}, "states_at_the_fermi_level_per_eV_per_atom": 0.37, "mean_states_per_eV_per_atom_in_ranges_from_the_fermi_level": {"−1.5 to 0 eV": 0.17, "−0.3 to 0 eV": 0.35, "0 to 0.3 eV": 0.37, "0 to 1.5 eV": 0.52}, "shares_at_the_fermi_level_percent": {"Y 4d": 64, "Sr 4d": 11, "Ca 3d": 10, "Se 4p": 8, "the rest": 6}, "states_at_the_fermi_level_per_eV_per_atom_of_its_element": {"Sr 4d": 0.34, "Ca 3d": 0.28, "Y 4d": 0.96, "Se 4p": 0.061}}, "ground_state": {"method": "r²SCAN+rVV10", "program": "our DFT code", "energy_above_hull_meV_per_atom": 28, "magnetic_order": "none"}, "notes_on_the_results": {"notes": ["Part of Y 4d lies far down, among the s bands, which pull its lower mark down to −11.1 eV, and can pull its centre too, which comes out at −3.91 eV, so neither is given as a value.", "Within 1.5 eV of the Fermi level the density of states, per eV and atom and averaged over about 0.1 eV, is highest (0.74) at the upper end of that range. Unaveraged, it is under 0.002, as in a gap or a very light band, from about −3.16 to −1.31 eV."]}, "run_times": {"this_property": ["Our DFT code, r²SCAN+rVV10 single point with density of states, 2 runs (8 atoms, 270 k-points, 1,600-point k-mesh for the density of states): 36 to 38 s each on 16 vCPUs (AMD EPYC).", "Of these, the runs added for the analysis of the shells (methods run: r²SCAN+rVV10) used 10 vCPU-minutes.", "Of these, the runs added for the analysis of the Fermi level (methods run: r²SCAN+rVV10) used 9.6 vCPU-minutes.", "A calculation may also rest on runs that weren't added for it."]}}